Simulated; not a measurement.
{"formula": "BaSr3Ti4O12", "space_group": "I4mm", "property": "Bader charges", "method": {"name": "r²SCAN, with Bader's analysis of the density", "program": "our DFT code", "known_error": "In our tests on over 100 crystals, our DFT code's and VASP's mean charges of an element differed by 0.01 e in the median, and by about 0.3 e at most, in perchlorates, where our DFT code's match a calculation with all the electrons."}, "notes": ["A Bader charge is not an oxidation state: in a salt it's usually smaller, and in an alloy it also counts how the atoms share the space.", "Our own script averages the atoms' charges, and gives any maximum of the density on a bond between two like atoms of a non-metal or metalloid to those atoms.", "The remaining notes are on the crystal's structure and ground state.", "The gap in r²SCAN is typically 20 to 30% too narrow, by our tests."], "structure": {"cell": {"a": 7.844, "c": 7.927}, "sites": [["Ba", "2a", 0, 0, 0.0004], ["Sr", "2a", 0, 0, 0.4955], ["Sr", "4b", 0, 0.5, 0.4962], ["Ti", "8c", 0.2497, 0.2497, 0.744], ["O", "8c", 0.2472, 0.2472, 0.5089], ["O", "8d", 0.2512, 0, 0.2589], ["O", "8d", 0.2527, 0, 0.7565]], "relaxed_in": "r²SCAN", "starting_structure": "an ordered model of a disordered alloy, made by putting other elements into a structure from the Materials Project or the Crystallography Open Database and relaxing it with the learned potential PET-OMat"}, "values": {"mean_charges_e": {"Ba": 1.56, "Sr": 1.64, "Ti": 2.32, "O": -1.31}, "mean_basin_volumes_Å3": {"Ba": 19.9, "Sr": 15.7, "Ti": 6.8, "O": 12.5}}, "ground_state": {"method": "r²SCAN", "program": "our DFT code", "energy_above_hull_meV_per_atom": 5, "magnetic_order": "none"}, "run_times": {"this_property": ["Our DFT code, r²SCAN single point with Bader charges (20 atoms, 192 k-points): 21 s on 4 vCPUs (AMD EPYC)."]}}